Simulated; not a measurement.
{"formula": "PbMgGe2Cl8", "space_group": "P-1", "property": "spin–orbit splittings at the band edges", "method": {"name": "r²SCAN with spin–orbit coupling", "program": "dft", "known_error": "In our tests on 11 semiconductors with no atom heavier than tellurium, r²SCAN's split-off energies were typically 5% under the measured ones (in Carrier and Wei, arXiv:cond-mat/0403409), while its gaps are usually too narrow, and its spin splittings have had only one test against measurement (Sakano et al., arXiv:1205.3005)."}, "notes": ["The bands, and so the gap, were made self-consistent with spin–orbit coupling, with no atom moved.", "The crystal has an inversion, which with time reversal keeps every level twofold, so no band's spins are split.", "Coordinates of k are in the reciprocal axes of the conventional cell.", "The remaining notes are on the crystal's structure and ground state.", "Without spin–orbit coupling, the gap in r²SCAN+rVV10 of a halide of Tl or Pb is typically about 10% too narrow.", "With spin–orbit coupling a gap in r²SCAN+rVV10 is usually too narrow, so it needn't be nearer the real one than the gap without."], "caution": "The crystal's structure or ground state is in some doubt; see the notes after the results.", "structure": {"cell": {"a": 5.865, "b": 6.824, "c": 8.005, "alpha": 91.13, "beta": 94.82, "gamma": 93.5}, "sites": [["Pb", "1a", 0, 0, 0], ["Mg", "1b", 0, 0, 0.5], ["Ge", "2i", 0.4761, 0.5793, 0.27], ["Cl", "2i", 0.2095, 0.1903, 0.2989], ["Cl", "2i", 0.2042, 0.6925, 0.4421], ["Cl", "2i", 0.3047, 0.0927, 0.7393], ["Cl", "2i", 0.2635, 0.6466, 0.0187]], "relaxed_in": "r²SCAN+rVV10", "starting_structure": "a calculated one from the Alexandria database"}, "values": {"r²SCAN_gap_without_the_coupling_eV": 3.72, "r²SCAN_gap_with_the_coupling_eV": 3.17, "valence_top_at": "near k = (0.23, 0.15, −0.5)", "conduction_bottom_at": "zone-boundary point k = (0, 0.5, 0)", "valence_spin_splitting_meV": 0, "valence_spin_splitting_coefficient_α_eV_Å": 0, "conduction_spin_splitting_meV": 0, "conduction_spin_splitting_coefficient_α_eV_Å": 0}, "ground_state": {"method": "r²SCAN+rVV10", "program": "dft", "energy_above_hull_meV_per_atom": 65, "magnetic_order": "none"}, "notes_on_the_results": {"notes": ["Without the coupling, the conduction edge at the zone-boundary point k = (0, 0.5, 0) has three levels within 774 meV. With it, the second pair of levels there lies 881 meV higher than the first, and the third 1.31 eV higher. The closest fit to one threefold level has a split-off energy of 961 meV. That doesn't count as a value, since levels so far apart may be unrelated, and fit by chance.", "Without the coupling, the valence edge isn't a threefold level that lies clear of the other bands, so it gets no split-off energy.", "The remaining notes are on the crystal's structure and ground state.", "The crystal's relaxation moved far from the starting structure."]}, "run_times": {"this_property": ["r²SCAN single point (12 atoms, 32 k-points): 12 s on 4 vCPUs (Intel Xeon).", "r²SCAN single point (12 atoms, 120 k-points): 14 s on 16 vCPUs (Intel Xeon).", "r²SCAN single point with band energies, 2 runs (12 atoms, 32 k-points): 10 s (bands at 131 k-points) and 11 s (bands at 39 k-points) on 16 vCPUs (Intel Xeon).", "r²SCAN single point with band energies (12 atoms, 32 k-points, bands at 30 k-points): 20 s on 4 vCPUs (Intel Xeon).", "r²SCAN+SOC single point with band energies (12 atoms, 32 k-points, with a search for the band edges over many further k-points): 15 s on 16 vCPUs (Intel Xeon).", "Together these used 15 vCPU-minutes."]}}